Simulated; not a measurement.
{"material": "amorphous SiO₂/largely crystalline HfO₂ with an oxide layer of 75% Ca and 25% P", "family": "dipole layers between amorphous silica and largely crystalline hafnia", "design": {"dopant": "P", "codopant": "Ca", "share": 75}, "added_cations_1e14_per_cm2": {"Ca": 5.44, "P": 1.81}, "method": "Learned potentials made this structure. NEP89 quenched the two films, and PET-MAD relaxed them, and then, with every mass set to 25 u, melted the middle of the stack at 5000 K, held it at 3200 K for 4.5 ps, cooled it to 1400 K in 9 ps and then to 100 K, and relaxed it. r²SCAN at 500 eV (PAW, Γ point, dipole correction) then relaxed it for up to 12 steps, towards 0.12 eV/Å. Atoms tagged 0 stayed where the potentials put them, and those tagged 2 moved as one body. The undoped stacks' and crystalline oxides' values were calculated beforehand in the DFT code, with the same PAW files. A threshold shift is the vacuum step of a blank, which is the same stack with a layer of HfO₂, less this stack's. In trials with P alone, no chain of bonds joined the silica to the hafnia in 3 of 16 cells. The shift of such a cell is that of two separate faces with the oxide between them, and not of a bonded gate stack.", "check_against_measurements": "This method missed its check: for six elements, differences between mean shifts were 0.32 V off, where 0.25 was allowed and predicting no change gives 0.44. That supports a large change's direction, and not its size. The other quantities are unchecked. No measured shift was compared for Ca. No measured shift was compared for P.", "limits": "There is no silicon channel, gate metal or fixed charge, and the layer was put at the interface by hand. The potentials have no explicit long-range electrostatics. PET-MAD's energies favour large dipoles more than r²SCAN's do, so it probably exaggerates differences between layers. The slab's free faces can set its gap. The melt's height is fixed by an assumed volume for each oxide, which the added thickness mostly repeats.", "note": "This is one small glass. Its step scatters from glass to glass by 0.6 to 1.2 V, depending on the layer, so only the mean of many is a prediction. A state's shares are as the DFT code divides it among the atoms, and another division would give other shares.", "zero_of_the_shifts": "The blank only adds HfO₂ to HfO₂, which should shift nothing, yet its vacuum step lies 0.26 ± 0.05 V from that of the stack with no layer, for an unknown cause. So the zero of these shifts is unsure by about that much, and those from the blank were mostly more negative than the measured ones.", "threshold_shift_of_all_cells_V": {"mean": -0.69, "standard_error": 0.088, "cells": 128, "mean_from_the_stack_with_no_layer": -0.425}, "r2SCAN": {"vacuum_step_hafnia_less_silica_eV": -1.263, "slab_gap_eV": 3.941, "highest_filled_state_shares": {"O": 0.94, "Si": 0.03, "Hf": 0.01, "Ca": 0.02, "P": 0.0}, "lowest_empty_state_shares": {"O": 0.45, "Si": 0.01, "Hf": 0.53, "Ca": 0.0, "P": 0.01}, "threshold_shift_V": 0.256, "largest_force_left_eV_per_angstrom": 0.116, "dopants": {"Ca": {"effective_coordination_number": 4.88, "oxygen_bond_angstrom": 2.333, "share_of_its_oxygens_on_Si": 0.57, "share_of_its_oxygens_on_Hf": 0.48}, "P": {"effective_coordination_number": 3.94, "oxygen_bond_angstrom": 1.539, "share_of_its_oxygens_on_Si": 0.12, "share_of_its_oxygens_on_Hf": 0.88}}, "Si_O_Si_bridges": 43, "oxygens_on_one_Si": 11, "O_O_bonds": 0}, "structure_from_the_learned_potentials": {"cell_angstrom": [10.5, 10.5, 29.0], "elements": "O Si O Si O O O O O O Si O Si O O O O Si O Si O O O Si O O Si O O O O Si Si Si O O Si O Si O O O O O O O Si Si Si O Si O Si Si O Si O O O O Si O Si Si O O O O O O Si O O Hf O O Hf Hf Hf Hf O Hf O O Hf O Hf Hf Hf Hf O Hf O O O Hf O O Hf Hf O O O O O O O O O O O Hf Hf O O O O O Hf O Hf Hf O Hf Hf O O O Hf O O O O O O O Hf O O O O O O O O O O O Ca O Ca Ca Ca O P O P O O O O Ca Ca", "tags": "0111001110100100101001000110011000001110001100011101000001111011111110112112122221121222211112211221122221221212112122212112111222211211111212111111111111111111111", "positions_angstrom": [[3.092, 1.121, 7.629], [0.813, 8.234, 11.692], [5.315, 5.792, 9.868], [6.198, 10.368, 10.517], [2.183, 6.984, 5.837], [3.866, 6.94, 7.878], [1.531, 2.22, 9.574], [1.033, 6.674, 12.231], [2.716, 1.07, 11.635], [9.058, 6.115, 8.547], [3.01, 10.149, 10.829], [5.565, 9.463, 7.47], [1.804, 0.98, 8.594], [0.362, 5.345, 10.366], [3.583, 2.873, 5.815], [0.832, 9.074, 6.476], [8.956, 2.195, 10.491], [8.568, 6.41, 7.036], [2.114, 10.178, 9.478], [7.041, 9.083, 8.032], [3.903, 4.361, 8.112], [0.109, 8.95, 12.916], [1.005, 6.893, 8.149], [4.42, 4.039, 6.597], [9.868, 6.897, 6.147], [2.947, 5.565, 12.753], [7.144, 0.718, 13.392], [9.535, 0.22, 5.468], [8.294, 2.97, 8.097], [9.045, 3.777, 12.696], [4.59, 10.078, 10.533], [8.001, 0.454, 6.001], [0.483, 0.132, 6.203], [3.167, 1.306, 6.024], [6.786, 10.088, 5.263], [8.024, 4.979, 6.414], [1.892, 5.424, 11.357], [4.971, 4.049, 11.945], [6.056, 4.9, 11.031], [7.524, 7.674, 7.278], [7.779, 2.079, 5.822], [0.487, 0.898, 7.649], [6.923, 9.158, 9.658], [7.025, 5.665, 12.04], [7.997, 10.326, 7.53], [5.934, 3.531, 6.804], [3.774, 6.914, 6.234], [7.669, 2.539, 9.579], [1.692, 2.278, 11.168], [2.338, 8.86, 11.559], [7.532, 3.424, 6.746], [4.961, 5.187, 14.302], [3.947, 5.738, 8.985], [5.308, 9.598, 5.873], [4.627, 8.132, 5.522], [0.841, 7.464, 6.625], [4.285, 0.281, 5.456], [6.641, 1.249, 9.757], [6.603, 10.368, 12.106], [10.408, 7.898, 10.331], [9.323, 2.359, 12.06], [4.343, 5.45, 5.77], [10.462, 6.534, 9.336], [3.995, 4.391, 13.231], [6.877, 3.798, 10.154], [3.347, 3.134, 13.99], [2.011, 3.786, 11.513], [2.79, 5.93, 10.096], [8.617, 1.2, 12.952], [1.712, 0.873, 5.391], [0.843, 8.195, 17.887], [6.255, 1.894, 13.976], [3.81, 3.088, 21.731], [6.699, 7.796, 18.37], [5.252, 3.075, 19.146], [9.011, 8.334, 23.685], [9.685, 5.734, 16.279], [10.308, 3.083, 23.313], [2.396, 8.335, 22.212], [5.06, 3.083, 23.315], [6.531, 10.083, 21.923], [6.569, 4.345, 18.476], [5.845, 4.495, 16.656], [9.06, 6.582, 21.727], [9.627, 6.203, 19.732], [9.01, 1.336, 23.685], [10.307, 6.582, 23.313], [10.309, 10.082, 23.314], [7.644, 1.333, 22.21], [9.502, 2.198, 16.581], [2.592, 8.238, 20.151], [3.38, 3.055, 19.473], [2.559, 1.313, 20.103], [9.06, 10.082, 21.728], [3.762, 8.336, 23.688], [4.802, 6.198, 16.057], [5.783, 6.177, 19.16], [3.761, 4.84, 23.689], [2.395, 4.836, 22.214], [3.752, 6.673, 19.486], [3.623, 7.797, 15.366], [0.952, 4.833, 23.735], [3.761, 1.336, 23.688], [9.011, 4.835, 23.686], [1.282, 6.585, 21.924], [8.177, 3.284, 18.053], [9.061, 3.084, 21.727], [6.204, 8.332, 23.733], [7.964, 1.389, 20.154], [6.533, 3.083, 21.924], [8.952, 3.996, 15.633], [5.059, 10.082, 23.314], [3.697, 9.568, 16.366], [4.932, 8.646, 18.956], [6.203, 1.333, 23.736], [8.5, 6.36, 17.938], [1.282, 3.084, 21.926], [1.282, 10.085, 21.925], [7.646, 4.833, 22.21], [9.914, 1.369, 18.526], [2.394, 1.335, 22.214], [9.307, 3.034, 19.644], [7.885, 8.474, 19.935], [7.644, 8.334, 22.21], [3.391, 10.004, 19.459], [0.014, 4.583, 20.125], [3.563, 6.252, 17.611], [3.81, 10.084, 21.73], [5.058, 6.582, 23.313], [6.531, 6.583, 21.923], [3.811, 6.586, 21.729], [7.947, 4.788, 20.097], [7.495, 1.43, 16.453], [0.953, 8.334, 23.737], [6.249, 7.418, 16.495], [3.87, 0.554, 17.902], [8.937, 10.244, 19.514], [2.883, 4.887, 20.065], [3.077, 0.312, 15.121], [0.953, 1.333, 23.737], [0.151, 3.927, 17.699], [6.203, 4.832, 23.735], [10.371, 9.135, 18.787], [7.493, 10.098, 14.699], [7.763, 9.598, 17.306], [1.313, 5.177, 15.985], [1.067, 2.665, 15.892], [2.716, 3.553, 17.526], [1.411, 1.301, 14.166], [9.365, 6.567, 14.577], [7.162, 4.112, 14.075], [4.547, 2.131, 15.588], [9.591, 9.037, 14.869], [10.026, 0.676, 15.477], [7.099, 10.496, 16.209], [5.602, 10.321, 16.187], [1.407, 3.85, 16.79], [0.354, 7.836, 16.371], [0.758, 6.77, 18.676], [2.253, 9.052, 17.791], [0.404, 1.896, 12.098], [9.181, 5.947, 12.296], [1.803, 6.892, 14.423]]}, "structure_after_r2SCAN": {"cell_angstrom": [10.5, 10.5, 29.0], "elements": "O Si O Si O O O O O O Si O Si O O O O Si O Si O O O Si O O Si O O O O Si Si Si O O Si O Si O O O O O O O Si Si Si O Si O Si Si O Si O O O O Si O Si Si O O O O O O Si O O Hf O O Hf Hf Hf Hf O Hf O O Hf O Hf Hf Hf Hf O Hf O O O Hf O O Hf Hf O O O O O O O O O O O Hf Hf O O O O O Hf O Hf Hf O Hf Hf O O O Hf O O O O O O O Hf O O O O O O O O O O O Ca O Ca Ca Ca O P O P O O O O Ca Ca", "tags": "0111001110100100101001000110011000001110001100011101000001111011111110112112122221121222211112211221122221221212112122212112111222211211111212111111111111111111111", "positions_angstrom": [[3.092, 1.121, 7.629], [0.85, 8.18, 11.675], [5.336, 5.785, 9.83], [6.188, 10.338, 10.449], [2.183, 6.984, 5.837], [3.866, 6.94, 7.878], [1.577, 2.203, 9.587], [1.061, 6.627, 12.219], [2.723, 0.975, 11.593], [9.058, 6.115, 8.547], [3.018, 10.08, 10.756], [5.565, 9.463, 7.47], [1.804, 0.98, 8.594], [0.348, 5.333, 10.331], [3.583, 2.873, 5.815], [0.832, 9.074, 6.476], [8.933, 2.01, 10.425], [8.568, 6.41, 7.036], [2.092, 10.136, 9.43], [7.041, 9.083, 8.032], [3.903, 4.361, 8.112], [0.201, 8.978, 12.888], [1.005, 6.893, 8.149], [4.42, 4.039, 6.597], [9.868, 6.897, 6.147], [3.015, 5.45, 12.65], [7.187, 0.582, 13.303], [9.535, 0.22, 5.468], [8.294, 2.97, 8.097], [9.027, 3.664, 12.527], [4.59, 10.02, 10.451], [8.001, 0.454, 6.001], [0.483, 0.132, 6.203], [3.167, 1.306, 6.024], [6.786, 10.088, 5.263], [8.024, 4.979, 6.414], [1.879, 5.377, 11.318], [4.911, 3.905, 11.705], [6.045, 4.833, 10.967], [7.524, 7.674, 7.278], [7.779, 2.079, 5.822], [0.487, 0.898, 7.649], [6.95, 9.123, 9.645], [6.947, 5.571, 12.052], [7.997, 10.326, 7.53], [5.934, 3.531, 6.804], [3.774, 6.914, 6.234], [7.663, 2.482, 9.544], [1.716, 2.221, 11.189], [2.377, 8.78, 11.492], [7.532, 3.424, 6.746], [4.963, 4.771, 14.2], [3.947, 5.738, 8.985], [5.308, 9.598, 5.873], [4.627, 8.132, 5.522], [0.841, 7.464, 6.625], [4.285, 0.281, 5.456], [6.574, 1.237, 9.692], [6.634, 10.278, 12.011], [10.405, 7.873, 10.34], [9.341, 2.226, 11.974], [4.343, 5.45, 5.77], [10.459, 6.532, 9.32], [3.982, 4.164, 13.03], [6.957, 3.789, 10.118], [3.296, 2.87, 13.64], [1.872, 3.755, 11.498], [2.774, 5.905, 10.068], [8.666, 1.096, 12.927], [1.712, 0.873, 5.391], [1.066, 7.863, 17.54], [6.272, 1.737, 13.881], [4.102, 2.784, 21.422], [6.898, 7.589, 18.107], [5.499, 2.884, 18.651], [9.303, 8.03, 23.377], [9.856, 5.382, 16.011], [10.6, 2.779, 23.005], [2.688, 8.031, 21.904], [5.352, 2.779, 23.007], [6.823, 9.779, 21.615], [6.916, 4.164, 18.151], [6.475, 4.562, 16.289], [9.352, 6.278, 21.419], [9.841, 5.94, 19.424], [9.302, 1.032, 23.377], [10.599, 6.278, 23.005], [10.601, 9.778, 23.006], [7.937, 1.029, 21.901], [9.759, 1.846, 16.35], [2.823, 7.911, 19.834], [3.656, 2.744, 19.069], [2.844, 1.046, 19.822], [9.352, 9.778, 21.42], [4.054, 8.032, 23.38], [5.077, 6.024, 15.774], [6.024, 5.947, 18.888], [4.053, 4.536, 23.381], [2.687, 4.532, 21.905], [3.994, 6.351, 19.191], [3.893, 7.544, 15.062], [1.244, 4.529, 23.427], [4.053, 1.032, 23.38], [9.303, 4.531, 23.378], [1.574, 6.281, 21.616], [8.489, 3.028, 17.786], [9.353, 2.78, 21.419], [6.496, 8.028, 23.425], [8.234, 1.088, 19.847], [6.825, 2.779, 21.616], [9.254, 3.626, 15.378], [5.351, 9.778, 23.006], [3.931, 9.297, 16.067], [5.162, 8.454, 18.676], [6.495, 1.029, 23.428], [8.679, 6.035, 17.651], [1.574, 2.78, 21.618], [1.574, 9.781, 21.617], [7.938, 4.529, 21.902], [10.205, 1.043, 18.281], [2.686, 1.031, 21.906], [9.615, 2.741, 19.356], [8.181, 8.142, 19.645], [7.937, 8.03, 21.902], [3.567, 9.706, 19.144], [0.257, 4.337, 19.816], [3.849, 5.924, 17.294], [4.102, 9.78, 21.422], [5.35, 6.278, 23.005], [6.823, 6.279, 21.615], [4.103, 6.282, 21.421], [8.206, 4.513, 19.806], [7.722, 1.264, 16.233], [1.245, 8.03, 23.429], [6.43, 7.393, 16.222], [3.87, 0.319, 17.583], [9.188, 9.944, 19.203], [3.157, 4.56, 19.719], [3.206, -0.083, 14.768], [1.245, 1.029, 23.429], [0.491, 3.473, 17.444], [6.495, 4.528, 23.427], [10.609, 8.809, 18.446], [7.544, 9.908, 14.532], [7.928, 9.446, 17.134], [1.471, 4.799, 15.654], [1.287, 2.253, 15.529], [3.007, 3.201, 17.07], [1.292, 0.561, 13.877], [9.268, 6.268, 14.42], [7.272, 3.892, 14.073], [4.381, 1.864, 15.24], [9.51, 8.634, 14.762], [10.139, 0.208, 15.371], [7.245, 10.356, 16.048], [5.748, 10.253, 16.092], [1.637, 3.453, 16.409], [0.556, 7.511, 16.027], [0.963, 6.422, 18.285], [2.502, 8.659, 17.446], [0.41, 1.753, 12.043], [9.129, 5.796, 12.126], [2.019, 6.667, 14.324]]}, "run_times": ["melt and quench of 2 cells with the learned potential PET-MAD, 64 runs (163 atoms): 2,156 to 5,299 s each on 4 vCPUs (AMD EPYC, Intel Xeon).", "r²SCAN relaxation, 128 runs (163 atoms): 114 to 1,486 s each on 16 vCPUs (AMD EPYC, Intel Xeon).", "HSE06 single point, 4 runs (163 atoms): 415 to 686 s each on 16 vCPUs (AMD EPYC, Intel Xeon)."]}